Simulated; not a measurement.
{"formula": "SrZn2P2", "space_group": "P-3m1", "property": "band gap under pressure", "method": {"name": "r²SCAN, from cells of slightly less and more volume with the shape and atoms relaxed, at 0 K", "program": "dft", "known_error": "In our tests of r²SCAN on nine mostly stiff crystals without moments, the gap's dE/d ln V was on average 1.0 eV from the measured one and its dE/dP 7 meV per GPa, though a soft crystal's error per GPa can be many times that."}, "caution": "Some of these results are doubtful; see the notes after them.", "structure": {"cell": {"a": 4.08, "c": 7.101}, "sites": [["Sr", "1a", 0, 0, 0], ["Zn", "2d", "1/3", "2/3", 0.3708], ["P", "2d", "1/3", "2/3", 0.7243]], "relaxed_in": "r²SCAN", "starting_structure": "a calculated one from the Materials Project"}, "values": {"gap_slope_with_pressure_meV_per_GPa": -14.2, "gap_slope_with_log_volume_eV": 1.0, "least_direct_gap_slope_with_log_volume_eV": -2.58, "hydrostatic_bulk_modulus_GPa": 70.2}, "ground_state": {"method": "r²SCAN", "program": "dft", "energy_above_hull_meV_per_atom": 0, "band_gap_eV": 1.09, "magnetic_order": "none"}, "notes_on_the_results": {"notes": ["With 2% less and more volume (steps of 0.02 in ln V), and the shape and atoms relaxed, the pressure changes by +1.46 and −1.34 GPa, which is a bulk modulus of 70.2 GPa. Each 1% of volume changes a by 0.33% and c by 0.35%.", "The r²SCAN gap changes by −20 meV when squeezed and by +19 meV when stretched, so dE/d ln V is 1.00 eV and dE/dP is −14.2 meV per GPa.", "The least direct gap changes by +52 meV when squeezed and by −51 meV when stretched, so its dE/d ln V is −2.58 eV and its dE/dP is 36.8 meV per GPa.", "A slope of under 1 eV in the volume is within the method's error, so even its sign is unsure.", "The remaining notes are on the crystal's structure and ground state.", "At its size, the gap in r²SCAN is typically 20 to 40% too narrow, by our tests, and can be under half the real one."]}, "run_times": {"this_property": ["r²SCAN relaxation in a fixed cell, 5 runs (5 atoms, 450 k-points): from 6 s (1 step) to 17 s (4 steps) on 4 vCPUs (AMD EPYC), summing to 58 s.", "r²SCAN single point with band energies, 3 runs (5 atoms, 144 k-points): from 3 s (bands at 47 k-points) to 3 s (bands at 46 k-points) on 4 vCPUs (AMD EPYC), summing to 9 s.", "Together these used 4.5 vCPU-minutes."]}}